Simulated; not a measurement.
{"formula": "Y5Ir1.5Rh0.5In4", "space_group": "Pbam", "property": "random alloy", "of": {"alloy": "Y5(Ir1-xRhx)2In4", "x": 0.25}, "method": {"name": "r²SCAN on a special quasirandom cell of 88 atoms, at 0 K and without the entropy of mixing", "program": "The DFT code, and icet 4.0 for the arrangement", "known_error": "We have no test on such alloys, and in our tests on eight alloys of two metals, the mixing energy missed the measured or fitted one by 17 meV per atom on average, and by 48 in Cu–Au."}, "notes": ["In our tests two codes' mixing energies differed by up to 1.3 meV per atom, which here would be 0.04 eV in the interaction parameter.", "Neither end member was found to have moments, and the cell was calculated without spin.", "The cell holds only 4 Rh atoms, so it is a rough stand-in for a random alloy.", "The formation energy is relative to hcp Y (ferromagnetic in r²SCAN, unlike the real metal; the moments lower that metal by about 40 meV per Y atom), fcc Ir, fcc Rh and tetragonal In."], "values": {"mixing_energy_meV_per_atom": -0.7, "interaction_parameter_eV_per_shared_site": -0.021, "formation_energy_eV_per_atom": -0.785, "density_g_per_cm3": 7.78, "volume_Å3_per_atom": 24.12, "volume_above_vegards_law_percent": 0.0}, "structure": {"cell": {"a": 8.033, "b": 18.149, "c": 3.64}, "sites": [["Y", "2a", 0, 0, 0], ["Y", "4g", 0.1139, 0.4118, 0], ["Y", "4g", 0.2412, 0.2218, 0], [{"Ir": 0.75, "Rh": 0.25}, "4h", 0.0145, 0.3044, 0.5], ["In", "4h", 0.0721, 0.8503, 0.5], ["In", "4h", 0.2092, 0.5688, 0.5]], "relaxed_in": "r²SCAN", "starting_structure": "one between the relaxed Y5Ir2In4 and Y5Rh2In4, both begun in the structure of Y5Ir2In4, which is a calculated one from the Materials Cloud three-dimensional crystals database, as copied in the data set Massive Atomic Diversity"}, "ground_state": {"method": "r²SCAN", "program": "dft", "energy_above_hull_meV_per_atom": 0}, "notes_on_the_results": {"notes": ["The mixing energy takes the end members on the cell's own k-points, and would be −0.7 meV per atom with them on their usual meshes. In our tests on small cells of metals, the k-points left errors of up to 4 meV per atom in the mixing energy.", "The structure is the supercell's average, in Y5Ir2In4's symmetry, and the atoms lie up to 0.02 Å from its sites. A learned potential took the relaxation's first steps, and DFT finished it."]}, "run_times": {"this_property": ["The learned potential PET-MAD, first guess at the structure, which DFT may not use, 2 runs (22 atoms): 16 to 18 s each on 4 vCPUs.", "r²SCAN single point, 2 runs (22 atoms): 15 s (64 k-points, light settings) and 46 s (20 k-points, spin-polarised) on 4 vCPUs (AMD EPYC).", "r²SCAN single point, 3 runs (22 atoms): from 16 s to 20 s (both of those: 64 k-points, spin-polarised, light settings) on 16 vCPUs (AMD EPYC), summing to 54 s.", "r²SCAN relaxation, 2 runs (22 atoms, 4 steps): 21 s (80 k-points) and 36 s (180 k-points) on 16 vCPUs (AMD EPYC).", "r²SCAN single point with band energies (22 atoms, 96 k-points, bands at 118 k-points): 42 s on 16 vCPUs (AMD EPYC).", "r²SCAN single point with density of states (22 atoms, 32 k-points, 256-point k-mesh for the density of states): 17 s on 16 vCPUs (AMD EPYC).", "r²SCAN+SOC single point with density of states (22 atoms, 32 k-points, 256-point k-mesh for the density of states): 74 s on 16 vCPUs (AMD EPYC).", "r²SCAN single point, 2 runs (22 atoms): 24 s (64 k-points, light settings) and 39 s (20 k-points, spin-polarised) on 4 vCPUs (AMD EPYC).", "r²SCAN single point, 6 runs: from 17 s (22 atoms, 64 k-points, spin-polarised, light settings) to 7.2 min (88 atoms, 60 k-points) on 16 vCPUs (AMD EPYC), summing to 11 min.", "r²SCAN relaxation, 3 runs (4 steps): from 25 s (22 atoms, 80 k-points) to 4.6 min (88 atoms, 24 k-points) on 16 vCPUs (AMD EPYC), summing to 5.6 min.", "r²SCAN single point with band energies (22 atoms, 96 k-points, bands at 118 k-points): 51 s on 16 vCPUs (AMD EPYC).", "The learned potential PET-MAD, relaxations of the shaken end members, with the choice of their supercell (88 atoms): 64 s on 4 vCPUs (AMD EPYC).", "icet and the learned potential PET-MAD, search for a special quasirandom structure, and its relaxation to start DFT from (88 atoms): 53 s on 4 vCPUs (AMD EPYC).", "Together these used 6.1 vCPU-hours.", "Of these, the runs added for a random alloy's supercell (methods run: a learned potential, r²SCAN) used 5.7 vCPU-hours.", "A calculation may also rest on runs that weren't added for it.", "Its runs, timed or not, include those on its pure end members."]}}